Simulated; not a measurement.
{"formula": "C8H2Cl2O4Zn", "space_group": "P2_1/c", "property": "effective masses", "method": {"name": "r²SCAN+rVV10 without spin–orbit coupling or phonons, as the bare bands' conductivity masses, averaged over each edge's carriers at 300 K", "program": "The DFT code and BoltzTraP2 26.3.1"}, "notes": ["The layers lie in the bc plane.", "A carrier's mass is the harmonic mean over directions.", "The distance to the next band is the least at one k-point, among the states within 0.1 eV of the edge.", "A density-of-states mass gives the effective density of states at 300 K, and can lie under the conductivity mass where a band isn't parabolic.", "Values are capped at 50 mₑ. A heavier mass is only rough, and the interpolation's noise can make it far too light.", "Coordinates of k are in the reciprocal axes of the conventional cell.", "The remaining notes are on the crystal's structure and ground state.", "The gap in r²SCAN+rVV10 is typically 20 to 30% too narrow, by our tests."], "caution": "Some of these results are doubtful; see the notes after them.", "structure": {"cell": {"a": 16.872, "b": 7.081, "c": 7.336, "beta": 98.01}, "sites": [["Zn", "4e", 0.0646, 0.2329, 0.1554], ["H", "4e", 0.2202, 0.1477, 0.9611], ["H", "4e", 0.3044, 0.4812, 0.041], ["C", "4e", 0.0951, 0.5914, 0.4025], ["C", "4e", 0.1478, 0.5086, 0.941], ["C", "4e", 0.181, 0.6402, 0.4516], ["C", "4e", 0.2051, 0.6712, 0.9713], ["C", "4e", 0.2385, 0.4983, 0.48], ["C", "4e", 0.2851, 0.6269, 0.0236], ["C", "4e", 0.3184, 0.5418, 0.5327], ["C", "4e", 0.3419, 0.7308, 0.5575], ["O", "4e", 0.0492, 0.7271, 0.3477], ["O", "4e", 0.0712, 0.0776, 0.9158], ["O", "4e", 0.1111, 0.0364, 0.572], ["O", "4e", 0.1466, 0.0775, 0.2907], ["Cl", "4e", 0.3878, 0.1375, 0.0695], ["Cl", "4e", 0.4393, 0.7076, 0.132]], "relaxed_in": "r²SCAN+rVV10", "starting_structure": "a measured one from the Crystallography Open Database"}, "values": {"electron_mass_mₑ": 4.5, "electron_masses_by_direction_mₑ": {"along b": 2.5, "along c": 4.1, "normal to the bc plane": "over 50"}, "electron_mass_within_layers_mₑ": 3.1, "electron_density_of_states_mass_mₑ": 3.6, "effective_density_of_conduction_states_at_300_K_per_cm3": 1.7e+20, "conduction_bottom_at": "zone-boundary point k = (0.5, 0, 0)", "distance_to_the_next_conduction_band_eV": 0.1, "hole_mass_mₑ": 5.2, "hole_masses_by_direction_mₑ": {"along c": 3.1, "along b": 4.0, "normal to the bc plane": "over 50"}, "hole_mass_within_layers_mₑ": 3.5, "hole_density_of_states_mass_mₑ": 3.9, "effective_density_of_valence_states_at_300_K_per_cm3": 1.9e+20, "valence_top_at": "zone-boundary point k = (0.5, 0, 0)", "distance_to_the_next_valence_band_eV": 0.07}, "ground_state": {"method": "r²SCAN+rVV10", "program": "dft", "energy_above_hull_meV_per_atom": 252, "magnetic_order": "none"}, "notes_on_the_results": {"notes": ["Electrons, whose edge lies at the zone-boundary point k = (0.5, 0, 0): 2.45 mₑ along b, 4.11 along c and 96 normal to the bc plane, with a harmonic mean of 4.53. Within the layers the mass runs from 2.45 mₑ along b to 4.11 along c, with a harmonic mean of 3.07. Their density-of-states mass, with all bands and valleys, is 3.62 mₑ. At the edge's own wavevector, the next band lies 0.20 eV higher. Among the states within 0.1 eV of the edge, that vertical distance falls to about 0.10 eV.", "Holes, whose edge lies at the zone-boundary point k = (0.5, 0, 0): 3.13 mₑ along c, 3.95 along b and 150 normal to the bc plane, with a harmonic mean of 5.18. Within the layers the mass runs from 3.13 mₑ along c to 3.95 along b, with a harmonic mean of 3.49. Their density-of-states mass, with all bands and valleys, is 3.87 mₑ. At the edge's own wavevector, the next band lies 0.14 eV lower. Among the states within 0.1 eV of the edge, that vertical distance falls to about 0.07 eV."], "on_the_method": {"known_error": "We have no test on bands as narrow as its electrons' and holes', whose masses depend strongly on the functional, and whose real carriers often hop as small polarons."}}, "run_times": {"this_property": ["r²SCAN+rVV10 single point with band energies, 5 runs (68 atoms, 12 k-points): from 19 s (bands at 22 k-points) to 99 s (bands at 320 k-points) on 16 vCPUs (AMD EPYC), summing to 4.8 min.", "BoltzTraP2, band interpolation and Boltzmann transport (68 atoms, 8 bands, 187 irreducible k-points): 3 s on 4 vCPUs (AMD EPYC).", "Together these used 78 vCPU-minutes."]}}